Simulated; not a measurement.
{"formula": "TlCe2CuS4", "space_group": "Cmcm", "property": "relaxed structure and formation energy", "method": {"name": "r²SCAN", "program": "our DFT code", "known_error": "On compounds other than oxides and halides in our tests, it missed measured formation enthalpies by 0.06 eV per atom and volumes by 1.6% on average. Its competing phases and elements may have used any of our builds. Put on one zero, their energies agreed within 0.13 meV per atom in nine of ten, but about one magnetic run in fifty ended in another state."}, "notes": ["A learned potential took the relaxation's first steps, and DFT finished it. No distortion of lower symmetry was looked for, except any that an order of spins or orbitals brings, so the crystal may be unstable against one.", "The values with spin–orbit coupling rest on a further run, with no atom moved and the spins started along c. All the others leave it out. In our tests on six compounds, our DFT code and VASP differed by 0.01 eV per atom on average in the coupling's effect on the formation energy.", "The hull is built from a list of measured and predicted phases of these elements, in the same method. Most of those were relaxed by a learned potential and then loosely by DFT, which in a few left the potential's cell as it was.", "In our tests the cohesive energies of 22 transition metals missed by 0.4 eV per atom on average, and a compound carries its elements' errors in proportion.", "Without spin–orbit coupling, which lowers free atoms of Tl, Pb, Bi and Po, the cohesive energy is too high.", "A label such as S1 counts that element's sites, in the structure's order.", "The formation energy is relative to hcp Tl, fcc Ce, fcc Cu and orthorhombic S₈.", "Our list of phases has no other structure of this formula, so none was compared.", "r²SCAN leaves the 4f electron of trivalent Ce at the Fermi level, which can make an insulator a metal. A partly filled 4f shell has several states in r²SCAN, and a calculation can end in one that is up to 0.1 eV per atom above the lowest.", "Its gap is called direct or indirect in the zone of the magnetic cell, which is twice as large as the crystal's primitive cell and folds its bands.", "Beside the open 4f shell of trivalent Ce, Eu or Yb, the gap in r²SCAN usually opens at the 4f levels, and was 4 to 8 times too narrow in our tests on five oxides.", "r²SCAN can choose the wrong magnetic order, or give one to a crystal that really has none.", "The moment on Ce is the spin alone, without the orbital moment, which opposes the spin and is usually larger."], "caution": "Some of these results are doubtful; see the notes after them.", "values": {"formation_energy_eV_per_atom": -1.673, "energy_above_hull_meV_per_atom": 1, "cohesive_energy_eV_per_atom": 4.89, "band_gap_eV": 0.4, "gap_is_direct": false, "least_direct_gap_eV": 0.44, "density_g_per_cm3": 5.54, "volume_Å3_per_atom": 25.36, "magnetic_order": "antiferromagnetic", "kind_of_order_is_decided_in_this_method": false, "net_moment_μB_per_formula_unit": 0.0, "formation_energy_with_spin_orbit_eV_per_atom": -1.649, "band_gap_with_spin_orbit_eV": 0.36, "dimensions_of_bonding": 3, "is_polar": false, "nearest_neighbours_Å": {"Cu–S": 2.32, "Ce–S": 2.78, "Tl–S": 3.26}, "neighbours": {"Tl": "8 S (2 at 3.26, 4 at 3.38 and 2 at 3.80 Å) and 3 Cu (1 at 3.80 and 2 at 3.84 Å) [1 more S at 4.51 Å]", "Ce": "6 S at 2.78 to 2.92 Å and 2 Cu at 3.39 Å [CeS₆ octahedron, angles 85 to 95°]", "Cu": "4 S (2 at 2.32 and 2 at 2.42 Å) and 4 Ce at 3.39 Å [CuS₄ tetrahedron, angles 108 to 117°]", "S1": "4 Ce at 2.92 Å and 2 Tl at 3.80 Å", "S2": "2 Cu at 2.42 Å (117° apart), 2 Ce at 2.78 Å and 2 Tl at 3.26 Å", "S3": "1 Cu at 2.32 Å, 3 Ce (2 at 2.83 and 1 at 2.87 Å) and 2 Tl at 3.38 Å"}, "lowest_mixture_of_other_formulas": [{"formula": "CeCuS2", "space_group": "Pnma", "share_of_atoms": 0.5, "formation_energy_eV_per_atom": -1.645, "structure_is_from": "Alexandria"}, {"formula": "TlCeS2", "space_group": "R-3m", "share_of_atoms": 0.5, "formation_energy_eV_per_atom": -1.704, "structure_is_by_analogy": true}], "energy_above_that_mixture_meV_per_atom": 1}, "structure": {"cell": {"a": 4.108, "b": 14.073, "c": 14.039}, "sites": [["Tl", "4c", 0, 0.1039, 0.25], ["Ce", "8f", 0, 0.3657, 0.0607], ["Cu", "4c", 0, 0.8342, 0.25], ["S", "4a", 0, 0, 0], ["S", "4c", 0, 0.4245, 0.25], ["S", "8f", 0, 0.2612, 0.615]], "relaxed_in": "r²SCAN", "before_relaxation": {"source": "a calculated one from the Alexandria database", "space_group": "Cmcm", "cell": {"a": 4.06, "b": 14.014, "c": 13.935}, "sites": [["Tl", "4c", 0, 0.1061, 0.25], ["Ce", "8f", 0, 0.3679, 0.0591], ["Cu", "4c", 0, 0.8348, 0.25], ["S", "4a", 0, 0, 0], ["S", "4c", 0, 0.4253, 0.25], ["S", "8f", 0, 0.2609, 0.6132]]}}, "notes_on_the_results": {"notes": ["The lowest orders that were compared lie within 1 meV per magnetic atom of each other, so in this method the crystal would order only below about 10 K, if at all, unless other pairs of spins couple more strongly.", "Through its 8 S, Tl shares faces with 2 Tl, edges with 10 Ce and 3 Cu, and corners with 2 Tl, 4 Ce and 2 Cu. Through its 6 S, Ce shares edges with 5 Tl, 5 Ce and 2 Cu, and corners with 2 Tl, 3 Ce (Ce–S–Ce 145 to 180°) and 1 Cu. Through its 4 S, Cu shares edges with 3 Tl and 4 Ce, and corners with 2 Tl, 2 Ce and 2 Cu (Cu–S–Cu 117°).", "The CeCuS₂ in the mixture lies 8 meV per atom below a measured form, which is in space group P2_1/c (COD 7222562).", "The magnetic order is undecided, since the lowest states are too close to rank with confidence.", "The gap depends on the order: in r²SCAN and on the same k-points, another state, with a net moment of 2.0 μB per formula unit, has a gap that is 0.13 eV narrower.", "Spin–orbit coupling changes the gap by at most a third, and on average narrows the direct gaps by under a third of the least one, so the bands are taken not to be inverted by it. Its band edges weren't searched for again with spin–orbit coupling, so its gap with that may be too wide."]}, "run_times": {"relaxation_and_ground_state": ["The learned potential PET-MAD, first guess at the structure, which DFT may not use (16 atoms): 11 s on 4 vCPUs (Intel Xeon).", "Our DFT code, r²SCAN single point, 2 runs (16 atoms, spin-polarised): 3.6 min (24 k-points) and 7.7 min (48 k-points, light settings) on 4 vCPUs (Intel Xeon).", "Our DFT code, r²SCAN single point, 6 runs (spin-polarised, light settings): from 36 s (32 atoms, 24 k-points) to 3.0 min (16 atoms, 48 k-points) on 16 vCPUs, summing to 10 min.", "Our DFT code, r²SCAN relaxation (16 atoms, 96 k-points, spin-polarised, 10 steps): 3.2 min on 16 vCPUs (AMD EPYC).", "Our DFT code, r²SCAN single point, 6 runs (spin-polarised): from 16 s (16 atoms, 48 k-points, light settings) to 59 s (32 atoms, 24 k-points, light settings) on 16 vCPUs (Intel Xeon), summing to 3.9 min.", "Our DFT code, r²SCAN single point, 3 runs (16 atoms, 48 k-points, light settings): from 21 s to 70 s (spin-polarised) on 4 vCPUs (Intel Xeon), summing to 2.6 min.", "Our DFT code, r²SCAN relaxation, 2 runs (spin-polarised, 2 steps): 14 s (16 atoms, 96 k-points) and 2.7 min (32 atoms, 48 k-points) on 16 vCPUs.", "Our DFT code, r²SCAN single point with band energies, 3 runs (32 atoms, spin-polarised): from 72 s (48 k-points, bands at 37 k-points) to 87 s (20 k-points, bands at 13 k-points) on 16 vCPUs, summing to 3.9 min.", "Our DFT code, r²SCAN+SOC single point with band energies (32 atoms, 20 k-points, bands at 13 k-points): 4.1 min on 16 vCPUs (Intel Xeon).", "Together these used 8.5 vCPU-hours."]}}